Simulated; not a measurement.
{"material": "Hf on β-Ga₂O₃(010)", "family": "contacts to zinc oxide and gallium oxide", "design": {"semiconductor": "beta-Ga2O3", "face": "(010)", "contact": "Hf"}, "name": "Hf on β-Ga₂O₃(010)", "semiconductor": "beta-Ga2O3", "semiconductor_face": "(010)", "contact": "Hf", "contact_structure": "hcp", "contact_space_group": "P6_3/mmc", "spin": "none, so any magnetic order is left out", "terminating_element": null, "segregated_element": null, "method": "Periodic cells of alternating semiconductor and contact, each with two interfaces and its own orientation of the contact, which takes the strain. The learned potential PET-MAD chose each cell's endings and arrangement. The DFT code then relaxed all but the semiconductor's middle in r²SCAN (PAW, 480 eV). A barrier joins r²SCAN's Fermi level to the bulk's HSE06 band edges through the electrostatic potential in that middle. It and the interface energy are means of the cell's two interfaces. The interface energy is against the bulk semiconductor and the strained contact, whose strain energy is the learned potential's, at the chemical potentials given, which are in the middle of any range that is left free, and against the pure element for any added atoms. That with no reservoir has each cell at the potentials that favour it least, of those that the two crystals allow. A relaxation has settled once its forces are under 0.12 eV/Å and the next step promises under 0.03 eV, or once they are under 0.35 eV/Å and two steps have gained under 0.03 eV.", "check_against_measurements": {"summary": "This method failed its comparison with measurements on such contacts. Against published electron barriers of 28 contacts on ZnO and β-Ga₂O₃, it was 0.57 eV off (root mean square), and 0.28 eV too low on average. The difference between two contacts was 0.75 eV off, which is worse than the 0.25 eV of predicting none, as it makes barriers vary with the metal far more than measured ones do. Compounds and interface energies are unchecked. That comparison came before the search was made to favour stoichiometric faces, and a rerun of most of its cases was still worse than predicting none. The calculated gaps of ZnO and β-Ga₂O₃ are only 2.50 and 4.19 eV, against a measured 3.35 (as quoted in Allen's thesis, University of Canterbury, 2008) and 4.88 (as quoted by Mock et al., Physical Review B 96, 245205, 2017), so hole barriers are probably too low. So these values are this method's, and aren't known to be a real contact's.", "properties": {}}, "notes": ["every interface is clean and at 0 K; the search lets the outer 3 to 4 Å of each crystal mix, which for a reactive metal can take up most or all of the contact, as that may be only 11 Å thick", "the search is short and can miss the lowest arrangement, and the barriers have no image lowering or band bending", "the k-mesh is shifted to leave out the zone's centre, so states at a band's very edge aren't sampled; a negative barrier means that the Fermi level lies in the band, and its size is rough", "in choosing the cells, any more or less O than a stoichiometric face has was priced at whichever end of the semiconductor's range of chemical potentials favours it least"], "caution": "Some of these results are doubtful; see the notes after them.", "electron_barrier_eV": 0.14, "hole_barrier_eV": 4.04, "hse06_band_gap_eV": 4.19, "interface_energy_J_per_m2": -3.23, "interface_energy_with_no_reservoir_J_per_m2": -2.12, "values_are": "means over the cells", "cells_without_a_result": 0, "barrier_standard_error_eV": 0.23, "barrier_standard_error_is": "from the difference between a cell's two interfaces", "chemical_potentials_against_the_elements_eV": {"Ga": -2.61, "O": -1.74, "Hf": 0.0}, "cells": [{"contact_face": "(10-11)", "contact_strains_percent": [-1.2, -4.9], "area_angstrom2": 69.1, "formula": "Ga61Hf47O97", "electron_barrier_eV": 0.08, "hole_barrier_eV": 4.11, "interface_energy_J_per_m2": -3.34, "rough_electron_barriers_at_the_semiconductors_upper_and_lower_faces_from_the_field_in_its_middle_eV": [0.72, -0.57], "k_mesh": [6, 2, 1], "largest_force_eV_per_angstrom": 0.13, "relaxation_settled": false, "thickest_mixed_layer_angstrom": 3.5, "contact_atoms": 47, "contact_atoms_over_3.6_angstrom_from_the_semiconductors": 19, "structure_from_the_learned_potential": {"lattice_angstrom": [[5.808, 0.0, 0.0], [2.884, 11.902, 0.0], [-1.958, -4.489, 39.529]], "species": ["Hf", "Hf", "Hf", "Hf", "Hf", "Hf", "Hf", "Hf", "O", "Ga", "Ga", "Hf", "O", "Hf", "Hf", "Hf", "O", "Ga", "O", "Hf", "O", "O", "Hf", "Hf", "Ga", "O", "O", "Ga", "O", "O", "O", "Ga", "O", "Ga", "O", "O", "O", "Ga", "O", "O", "O", "Ga", "Ga", "Ga", "Ga", "Ga", "Ga", "Ga", "O", "O", "O", "O", "O", "O", "Ga", "Ga", "Ga", "Ga", "O", "O", "O", "O", "O", "O", "Ga", "Ga", "Ga", "Ga", "O", "O", "O", "O", "O", "O", "Ga", "Ga", "Ga", "Ga", "O", "O", "O", "O", "O", "O", "Ga", "Ga", "Ga", "Ga", "O", "O", "O", "O", "O", "O", "Ga", "Ga", "Ga", "Ga", "O", "O", "O", "O", "O", "O", "Ga", "Ga", "Ga", "Ga", "O", "O", "O", "O", "O", "O", "Ga", "Ga", "Ga", "Ga", "O", "O", "O", "O", "O", "O", "Ga", "Ga", "Ga", "Ga", "O", "O", "O", "O", "O", "O", "Ga", "Ga", "O", "O", "Ga", "O", "O", "Ga", "O", "O", "Ga", "O", "Ga", "O", "Ga", "O", "O", "O", "Ga", "O", "Ga", "O", "O", "Ga", "Ga", "O", "O", "O", "Ga", "Ga", "Ga", "Hf", "O", "Hf", "O", "O", "O", "O", "Hf", "Hf", "O", "Hf", "Hf", "Hf", "Hf", "O", "O", "Hf", "Hf", "Hf", "Hf", "Hf", "Hf", "Hf", "Hf", "Hf", "Hf", "Hf", "Hf", "Hf", "Hf", "Hf", "Hf", "Hf", "Hf", "Hf", "Hf", "Hf", "Hf", "Hf", "Hf"], "cartesian_positions_angstrom": [[6.996, 7.79, -15.761], [5.432, 1.816, -15.55], [6.273, 4.83, -15.393], [4.085, 8.558, -15.594], [5.079, 11.627, -15.365], [7.951, 10.678, -15.145], [3.386, 5.632, -15.243], [2.598, 2.738, -14.802], [6.512, 10.867, -13.568], [5.295, 6.891, -13.545], [0.865, 0.828, -13.24], [2.444, 7.619, -13.019], [3.04, 2.624, -12.592], [3.932, 0.793, -12.788], [4.778, 9.818, -12.95], [4.108, 4.386, -12.424], [2.956, 9.404, -12.107], [5.942, 7.969, -11.415], [5.908, 4.023, -11.408], [1.371, 2.418, -10.97], [2.649, 4.222, -10.83], [4.32, 0.141, -10.831], [6.976, 5.686, -10.587], [7.562, 10.063, -10.627], [4.466, 11.108, -9.501], [2.868, 2.189, -9.379], [6.035, 2.024, -9.317], [4.402, 1.15, -9.228], [2.615, 5.961, -9.095], [5.655, 5.744, -9.112], [2.87, 9.877, -9.038], [5.617, 7.943, -9.004], [6.049, 9.96, -9.065], [3.066, 4.117, -8.892], [4.417, 11.895, -7.7], [4.385, 0.155, -7.692], [1.584, 3.809, -7.638], [2.818, 7.057, -7.622], [4.44, 7.895, -7.571], [7.045, 8.024, -7.602], [4.248, 3.889, -7.521], [5.824, 4.834, -7.554], [7.32, 10.085, -7.552], [1.339, 1.848, -7.571], [4.34, 10.879, -6.136], [4.344, 1.08, -6.072], [2.969, 4.057, -5.991], [5.705, 7.853, -6.031], [2.728, 9.988, -6.102], [5.947, 1.985, -6.098], [5.918, 9.871, -6.108], [2.756, 2.06, -6.112], [2.846, 5.986, -6.111], [5.865, 5.902, -6.087], [5.802, 4.873, -4.557], [2.89, 7.029, -4.557], [7.328, 10.013, -4.557], [1.364, 1.888, -4.557], [4.192, 3.996, -4.557], [4.5, 7.906, -4.557], [1.58, 3.888, -4.557], [7.111, 8.013, -4.557], [4.309, 0.045, -4.557], [4.382, 11.857, -4.557], [4.339, 10.824, -3.038], [4.352, 1.078, -3.038], [2.982, 4.062, -3.038], [5.709, 7.839, -3.038], [2.729, 9.947, -3.038], [5.962, 1.955, -3.038], [5.926, 9.839, -3.038], [2.766, 2.062, -3.038], [2.847, 5.996, -3.038], [5.844, 5.906, -3.038], [5.802, 4.873, -1.519], [2.89, 7.029, -1.519], [7.328, 10.013, -1.519], [1.364, 1.888, -1.519], [4.192, 3.996, -1.519], [4.5, 7.906, -1.519], [1.58, 3.888, -1.519], [7.111, 8.013, -1.519], [4.309, 0.045, -1.519], [4.382, 11.857, -1.519], [4.339, 10.824, 0.0], [4.352, 1.078, 0.0], [2.982, 4.062, 0.0], [5.709, 7.839, 0.0], [2.729, 9.947, 0.0], [5.962, 1.955, 0.0], [5.926, 9.839, 0.0], [2.766, 2.062, 0.0], [2.847, 5.996, 0.0], [5.844, 5.906, 0.0], [5.802, 4.873, 1.519], [2.89, 7.029, 1.519], [7.328, 10.013, 1.519], [1.364, 1.888, 1.519], [4.192, 3.996, 1.519], [4.5, 7.906, 1.519], [1.58, 3.888, 1.519], [7.111, 8.013, 1.519], [4.309, 0.045, 1.519], [4.382, 11.857, 1.519], [4.339, 10.824, 3.038], [4.352, 1.078, 3.038], [2.982, 4.062, 3.038], [5.709, 7.839, 3.038], [2.729, 9.947, 3.038], [5.962, 1.955, 3.038], [5.926, 9.839, 3.038], [2.766, 2.062, 3.038], [2.847, 5.996, 3.038], [5.844, 5.906, 3.038], [5.802, 4.873, 4.557], [2.89, 7.029, 4.557], [7.328, 10.013, 4.557], [1.364, 1.888, 4.557], [4.192, 3.996, 4.557], [4.5, 7.906, 4.557], [1.58, 3.888, 4.557], [7.111, 8.013, 4.557], [4.309, 0.045, 4.557], [4.382, 11.857, 4.557], [4.352, 10.829, 6.067], [4.356, 1.064, 6.1], [2.979, 4.076, 6.041], [5.707, 7.822, 6.032], [2.752, 9.928, 6.063], [5.973, 1.942, 6.108], [5.932, 9.828, 6.099], [2.774, 2.065, 6.113], [2.837, 6.008, 6.109], [5.846, 5.904, 6.091], [7.347, 10.01, 7.522], [1.386, 1.869, 7.596], [4.456, 7.902, 7.564], [1.577, 3.922, 7.603], [5.802, 4.884, 7.612], [7.085, 7.983, 7.615], [4.19, 4.028, 7.591], [2.855, 7.008, 7.659], [4.428, 11.821, 7.631], [4.323, 0.04, 7.656], [5.628, 7.789, 9.003], [2.823, 9.844, 9.012], [2.954, 4.111, 9.026], [5.977, 9.715, 9.108], [4.413, 10.744, 9.107], [2.718, 2.095, 9.126], [5.976, 1.909, 9.124], [5.866, 5.919, 9.182], [4.324, 1.082, 9.23], [2.891, 6.068, 9.257], [7.438, 10.036, 10.425], [1.535, 3.922, 10.542], [4.184, 4.005, 10.563], [1.314, 1.906, 10.649], [5.783, 4.885, 10.722], [4.678, 7.848, 10.755], [4.519, 11.477, 10.783], [7.448, 8.16, 10.996], [3.057, 6.794, 11.013], [4.108, 0.293, 11.466], [2.88, 4.142, 11.939], [5.955, 7.974, 12.343], [6.107, 5.923, 12.325], [4.142, 11.594, 12.711], [2.772, 10.122, 13.116], [5.453, 3.431, 12.909], [5.401, 9.786, 13.232], [5.709, 0.826, 14.224], [4.087, 2.11, 13.669], [1.201, 2.563, 13.963], [7.478, 7.765, 13.902], [2.232, 5.737, 13.977], [6.979, 10.98, 14.006], [5.07, 5.164, 14.016], [3.537, 8.682, 14.399], [2.49, 0.62, 14.203], [3.991, 10.397, 15.535], [6.962, 7.567, 16.116], [3.459, 3.644, 16.31], [2.624, 0.607, 16.365], [4.055, 6.621, 16.507], [5.133, 9.557, 17.004], [6.443, 4.516, 16.554], [5.456, 1.496, 16.514], [8.037, 10.407, 16.824], [3.177, 8.481, 18.98], [3.95, 11.429, 19.159], [1.789, 2.506, 18.83], [2.542, 5.547, 18.94], [6.248, 9.345, 19.676], [3.982, 0.342, 19.148], [4.72, 3.359, 19.113], [5.49, 6.454, 19.122], [8.204, 10.374, 21.811], [5.953, 1.433, 21.44], [6.699, 4.399, 21.219], [7.409, 7.285, 21.585], [5.286, 11.236, 21.891], [3.097, 2.243, 21.644], [3.874, 5.241, 21.703], [4.528, 8.122, 21.748]]}, "structure_relaxed_in_r2scan": {"lattice_angstrom": [[5.808, 0.0, 0.0], [2.884, 11.902, 0.0], [-1.758, -4.127, 39.494]], "species": ["Hf", "Hf", "Hf", "Hf", "Hf", "Hf", "Hf", "Hf", "O", "Ga", "Ga", "Hf", "O", "Hf", "Hf", "Hf", "O", "Ga", "O", "Hf", "O", "O", "Hf", "Hf", "Ga", "O", "O", "Ga", "O", "O", "O", "Ga", "O", "Ga", "O", "O", "O", "Ga", "O", "O", "O", "Ga", "Ga", "Ga", "Ga", "Ga", "Ga", "Ga", "O", "O", "O", "O", "O", "O", "Ga", "Ga", "Ga", "Ga", "O", "O", "O", "O", "O", "O", "Ga", "Ga", "Ga", "Ga", "O", "O", "O", "O", "O", "O", "Ga", "Ga", "Ga", "Ga", "O", "O", "O", "O", "O", "O", "Ga", "Ga", "Ga", "Ga", "O", "O", "O", "O", "O", "O", "Ga", "Ga", "Ga", "Ga", "O", "O", "O", "O", "O", "O", "Ga", "Ga", "Ga", "Ga", "O", "O", "O", "O", "O", "O", "Ga", "Ga", "Ga", "Ga", "O", "O", "O", "O", "O", "O", "Ga", "Ga", "Ga", "Ga", "O", "O", "O", "O", "O", "O", "Ga", "Ga", "O", "O", "Ga", "O", "O", "Ga", "O", "O", "Ga", "O", "Ga", "O", "Ga", "O", "O", "O", "Ga", "O", "Ga", "O", "O", "Ga", "Ga", "O", "O", "O", "Ga", "Ga", "Ga", "Hf", "O", "Hf", "O", "O", "O", "O", "Hf", "Hf", "O", "Hf", "Hf", "Hf", "Hf", "O", "O", "Hf", "Hf", "Hf", "Hf", "Hf", "Hf", "Hf", "Hf", "Hf", "Hf", "Hf", "Hf", "Hf", "Hf", "Hf", "Hf", "Hf", "Hf", "Hf", "Hf", "Hf", "Hf", "Hf", "Hf"], "cartesian_positions_angstrom": [[7.115, 7.775, -15.811], [5.329, 1.696, -15.537], [6.308, 4.861, -15.256], [4.21, 8.721, -15.638], [5.202, 11.812, -15.288], [8.012, 10.561, -14.625], [3.458, 5.692, -15.248], [2.625, 2.856, -14.613], [6.334, 11.027, -13.39], [5.285, 7.088, -13.567], [0.821, 0.915, -13.148], [2.427, 7.631, -13.046], [3.095, 2.803, -12.489], [3.92, 0.962, -12.714], [4.65, 10.054, -12.703], [4.071, 4.647, -12.351], [2.64, 9.636, -12.399], [5.803, 8.055, -11.377], [5.925, 4.157, -11.4], [1.335, 2.546, -11.013], [2.663, 4.283, -10.723], [4.207, 0.118, -10.748], [7.042, 5.784, -10.621], [7.551, 10.065, -10.611], [4.416, 10.876, -9.549], [2.816, 2.188, -9.284], [6.01, 2.036, -9.332], [4.374, 1.158, -9.208], [2.631, 6.009, -9.049], [5.702, 5.786, -9.084], [2.82, 9.775, -8.98], [5.578, 7.874, -9.006], [6.043, 9.955, -9.015], [3.048, 4.152, -8.863], [4.398, 11.863, -7.78], [4.384, 0.15, -7.673], [1.588, 3.827, -7.591], [2.805, 7.086, -7.592], [4.433, 7.904, -7.525], [7.022, 8.018, -7.526], [4.249, 3.915, -7.503], [5.832, 4.85, -7.559], [7.304, 10.066, -7.544], [1.371, 1.831, -7.659], [4.338, 10.905, -6.177], [4.368, 1.082, -6.082], [2.967, 4.048, -6.006], [5.696, 7.854, -6.045], [2.726, 10.013, -6.081], [5.99, 1.943, -6.117], [5.91, 9.889, -6.067], [2.773, 2.048, -6.092], [2.842, 5.982, -6.084], [5.849, 5.897, -6.065], [5.802, 4.873, -4.557], [2.89, 7.029, -4.557], [7.328, 10.013, -4.557], [1.364, 1.888, -4.557], [4.192, 3.996, -4.557], [4.5, 7.906, -4.557], [1.58, 3.888, -4.557], [7.111, 8.013, -4.557], [4.309, 0.045, -4.557], [4.382, 11.857, -4.557], [4.339, 10.824, -3.038], [4.352, 1.078, -3.038], [2.982, 4.062, -3.038], [5.709, 7.839, -3.038], [2.729, 9.947, -3.038], [5.962, 1.955, -3.038], [5.926, 9.839, -3.038], [2.766, 2.062, -3.038], [2.847, 5.996, -3.038], [5.844, 5.906, -3.038], [5.802, 4.873, -1.519], [2.89, 7.029, -1.519], [7.328, 10.013, -1.519], [1.364, 1.888, -1.519], [4.192, 3.996, -1.519], [4.5, 7.906, -1.519], [1.58, 3.888, -1.519], [7.111, 8.013, -1.519], [4.309, 0.045, -1.519], [4.382, 11.857, -1.519], [4.339, 10.824, 0.0], [4.352, 1.078, 0.0], [2.982, 4.062, 0.0], [5.709, 7.839, 0.0], [2.729, 9.947, 0.0], [5.962, 1.955, 0.0], [5.926, 9.839, 0.0], [2.766, 2.062, 0.0], [2.847, 5.996, 0.0], [5.844, 5.906, 0.0], [5.802, 4.873, 1.519], [2.89, 7.029, 1.519], [7.328, 10.013, 1.519], [1.364, 1.888, 1.519], [4.192, 3.996, 1.519], [4.5, 7.906, 1.519], [1.58, 3.888, 1.519], [7.111, 8.013, 1.519], [4.309, 0.045, 1.519], [4.382, 11.857, 1.519], [4.339, 10.824, 3.038], [4.352, 1.078, 3.038], [2.982, 4.062, 3.038], [5.709, 7.839, 3.038], [2.729, 9.947, 3.038], [5.962, 1.955, 3.038], [5.926, 9.839, 3.038], [2.766, 2.062, 3.038], [2.847, 5.996, 3.038], [5.844, 5.906, 3.038], [5.802, 4.873, 4.557], [2.89, 7.029, 4.557], [7.328, 10.013, 4.557], [1.364, 1.888, 4.557], [4.192, 3.996, 4.557], [4.5, 7.906, 4.557], [1.58, 3.888, 4.557], [7.111, 8.013, 4.557], [4.309, 0.045, 4.557], [4.382, 11.857, 4.557], [4.345, 10.843, 6.105], [4.348, 1.073, 6.096], [2.972, 4.085, 6.069], [5.708, 7.821, 6.068], [2.744, 9.941, 6.052], [5.967, 1.934, 6.062], [5.923, 9.83, 6.071], [2.764, 2.063, 6.069], [2.854, 6.016, 6.093], [5.838, 5.899, 6.077], [7.334, 10.018, 7.541], [1.366, 1.888, 7.583], [4.496, 7.87, 7.583], [1.583, 3.945, 7.554], [5.797, 4.883, 7.616], [7.107, 7.969, 7.587], [4.179, 4.039, 7.588], [2.885, 6.993, 7.679], [4.384, 11.827, 7.667], [4.287, 0.044, 7.608], [5.712, 7.797, 9.049], [2.771, 9.86, 9.017], [2.945, 4.082, 9.064], [5.963, 9.772, 9.054], [4.371, 10.726, 9.168], [2.682, 2.098, 9.064], [5.895, 2.039, 8.991], [5.85, 5.883, 9.184], [4.279, 1.087, 9.178], [2.859, 6.008, 9.237], [7.385, 10.021, 10.484], [1.542, 3.864, 10.602], [4.185, 3.994, 10.604], [1.146, 1.906, 10.598], [5.801, 4.839, 10.714], [4.542, 7.874, 10.634], [4.46, 11.213, 10.929], [7.167, 8.054, 10.717], [2.94, 6.793, 11.002], [4.518, 0.42, 11.426], [2.963, 3.831, 12.042], [5.761, 7.87, 12.217], [6.05, 5.869, 12.323], [4.103, 11.773, 12.75], [2.7, 10.558, 13.623], [5.508, 3.29, 13.023], [5.055, 9.563, 13.137], [6.337, 1.223, 14.5], [4.368, 1.777, 13.843], [1.487, 3.049, 14.194], [7.432, 8.134, 13.755], [2.202, 6.016, 13.805], [6.675, 10.148, 14.306], [5.03, 5.034, 14.015], [3.592, 8.843, 14.514], [2.945, 0.119, 14.019], [4.304, 10.525, 15.698], [7.116, 7.653, 16.125], [3.529, 3.611, 16.293], [2.645, 0.52, 16.177], [4.165, 6.643, 16.51], [5.355, 9.558, 17.224], [6.503, 4.734, 16.726], [5.662, 1.732, 16.682], [8.241, 10.606, 16.805], [3.152, 8.466, 18.756], [4.068, 11.372, 19.343], [1.893, 2.507, 18.789], [2.825, 5.66, 19.064], [6.632, 9.64, 19.949], [4.12, 0.51, 19.107], [4.829, 3.505, 19.079], [5.745, 6.781, 19.141], [8.413, 10.694, 22.079], [6.137, 1.645, 21.42], [6.89, 4.5, 21.032], [7.393, 7.284, 21.793], [5.544, 11.632, 21.944], [3.306, 2.65, 21.637], [4.296, 5.724, 21.862], [4.521, 8.59, 21.46]]}}, {"contact_face": "(10-11)", "contact_strains_percent": [-1.4, -4.8], "area_angstrom2": 69.1, "formula": "Ga61Hf50O97", "electron_barrier_eV": 0.06, "hole_barrier_eV": 4.13, "interface_energy_J_per_m2": -3.04, "k_mesh": [6, 2, 1], "largest_force_eV_per_angstrom": 0.107, "relaxation_settled": true, "thickest_mixed_layer_angstrom": 4.2, "contact_atoms": 50, "contact_atoms_over_3.6_angstrom_from_the_semiconductors": 24, "structure_from_the_learned_potential": {"lattice_angstrom": [[5.808, 0.0, 0.0], [2.884, 11.902, 0.0], [3.69, 4.266, 40.291]], "species": ["Hf", "Hf", "Hf", "Hf", "Hf", "Hf", "Hf", "Hf", "O", "Hf", "Hf", "Hf", "Hf", "O", "O", "Hf", "Hf", "Hf", "O", "O", "O", "O", "O", "Hf", "Ga", "Ga", "O", "Ga", "O", "O", "O", "Ga", "O", "Ga", "O", "Ga", "O", "O", "Ga", "O", "O", "Ga", "O", "Ga", "O", "Ga", "Ga", "Ga", "Ga", "Ga", "O", "O", "O", "O", "O", "O", "Ga", "Ga", "Ga", "Ga", "O", "O", "O", "O", "O", "O", "Ga", "Ga", "Ga", "Ga", "O", "O", "O", "O", "O", "O", "Ga", "Ga", "Ga", "Ga", "O", "O", "O", "O", "O", "O", "Ga", "Ga", "Ga", "Ga", "O", "O", "O", "O", "O", "O", "Ga", "Ga", "Ga", "Ga", "O", "O", "O", "O", "O", "O", "Ga", "Ga", "Ga", "Ga", "O", "O", "O", "O", "O", "O", "Ga", "Ga", "Ga", "Ga", "O", "O", "O", "O", "O", "O", "Ga", "Ga", "Ga", "Ga", "O", "O", "O", "O", "O", "O", "Ga", "O", "Ga", "O", "Ga", "Ga", "O", "O", "O", "O", "O", "Ga", "O", "Ga", "O", "O", "O", "Ga", "Ga", "O", "Ga", "O", "O", "Ga", "Ga", "O", "O", "Ga", "O", "Hf", "O", "Hf", "Hf", "Ga", "Ga", "Ga", "O", "O", "O", "O", "Hf", "Hf", "Hf", "Hf", "Hf", "Hf", "Hf", "O", "Hf", "Hf", "Hf", "Hf", "Hf", "Hf", "Hf", "Hf", "Hf", "Hf", "Hf", "Hf", "Hf", "Hf", "Hf", "Hf", "Hf", "Hf", "Hf", "Hf", "Hf", "Hf", "Hf", "Hf"], "cartesian_positions_angstrom": [[2.581, 8.144, -15.596], [3.491, 2.179, -15.502], [2.969, 5.212, -15.316], [7.42, 11.194, -15.136], [5.91, 3.64, -15.247], [4.594, 10.067, -14.952], [5.787, 6.718, -15.023], [1.142, 0.967, -14.592], [1.19, 5.026, -14.08], [6.731, 8.86, -13.116], [4.878, 2.003, -12.806], [3.734, 7.868, -12.789], [1.982, 3.432, -12.81], [4.758, 9.738, -12.635], [5.724, 7.004, -12.672], [4.914, 5.011, -12.601], [5.825, 11.601, -12.416], [2.958, 11.005, -12.35], [3.233, 6.041, -11.938], [3.829, 3.454, -11.748], [6.638, 4.63, -11.509], [4.502, 0.533, -11.164], [4.413, 11.714, -10.732], [1.585, 6.287, -10.711], [1.301, 1.809, -10.677], [7.679, 9.031, -10.629], [2.834, 2.165, -9.317], [4.374, 1.072, -9.322], [5.958, 5.941, -9.225], [2.87, 5.808, -9.198], [5.996, 1.925, -9.147], [4.313, 10.806, -9.098], [2.693, 9.954, -9.136], [5.855, 7.947, -9.024], [5.854, 9.885, -8.938], [3.018, 3.975, -8.842], [4.289, 0.128, -7.731], [4.535, 7.82, -7.657], [5.836, 4.955, -7.685], [4.351, 11.891, -7.609], [1.556, 3.846, -7.617], [2.922, 6.984, -7.653], [4.289, 3.963, -7.536], [7.276, 10.085, -7.596], [7.174, 8.001, -7.558], [1.264, 1.872, -7.523], [4.332, 10.829, -6.068], [4.314, 1.054, -6.1], [2.983, 4.065, -5.988], [5.73, 7.825, -6.032], [2.702, 9.998, -6.122], [5.907, 1.97, -6.055], [5.91, 9.836, -6.093], [2.742, 2.074, -6.132], [2.864, 5.981, -6.112], [5.872, 5.894, -6.107], [5.802, 4.873, -4.557], [2.89, 7.029, -4.557], [7.328, 10.013, -4.557], [1.364, 1.888, -4.557], [4.192, 3.996, -4.557], [4.5, 7.906, -4.557], [1.58, 3.888, -4.557], [7.111, 8.013, -4.557], [4.309, 0.045, -4.557], [4.382, 11.857, -4.557], [4.339, 10.824, -3.038], [4.352, 1.078, -3.038], [2.982, 4.062, -3.038], [5.709, 7.839, -3.038], [2.729, 9.947, -3.038], [5.962, 1.955, -3.038], [5.926, 9.839, -3.038], [2.766, 2.062, -3.038], [2.847, 5.996, -3.038], [5.844, 5.906, -3.038], [5.802, 4.873, -1.519], [2.89, 7.029, -1.519], [7.328, 10.013, -1.519], [1.364, 1.888, -1.519], [4.192, 3.996, -1.519], [4.5, 7.906, -1.519], [1.58, 3.888, -1.519], [7.111, 8.013, -1.519], [4.309, 0.045, -1.519], [4.382, 11.857, -1.519], [4.339, 10.824, 0.0], [4.352, 1.078, 0.0], [2.982, 4.062, 0.0], [5.709, 7.839, 0.0], [2.729, 9.947, 0.0], [5.962, 1.955, 0.0], [5.926, 9.839, 0.0], [2.766, 2.062, 0.0], [2.847, 5.996, 0.0], [5.844, 5.906, 0.0], [5.802, 4.873, 1.519], [2.89, 7.029, 1.519], [7.328, 10.013, 1.519], [1.364, 1.888, 1.519], [4.192, 3.996, 1.519], [4.5, 7.906, 1.519], [1.58, 3.888, 1.519], [7.111, 8.013, 1.519], [4.309, 0.045, 1.519], [4.382, 11.857, 1.519], [4.339, 10.824, 3.038], [4.352, 1.078, 3.038], [2.982, 4.062, 3.038], [5.709, 7.839, 3.038], [2.729, 9.947, 3.038], [5.962, 1.955, 3.038], [5.926, 9.839, 3.038], [2.766, 2.062, 3.038], [2.847, 5.996, 3.038], [5.844, 5.906, 3.038], [5.802, 4.873, 4.557], [2.89, 7.029, 4.557], [7.328, 10.013, 4.557], [1.364, 1.888, 4.557], [4.192, 3.996, 4.557], [4.5, 7.906, 4.557], [1.58, 3.888, 4.557], [7.111, 8.013, 4.557], [4.309, 0.045, 4.557], [4.382, 11.857, 4.557], [4.352, 10.871, 6.111], [4.352, 1.076, 6.081], [2.996, 4.054, 6.053], [5.71, 7.816, 6.011], [2.749, 9.98, 6.058], [5.976, 1.938, 6.125], [5.923, 9.861, 6.089], [2.768, 2.075, 6.144], [2.815, 5.964, 6.073], [5.84, 5.872, 6.118], [7.325, 10.045, 7.494], [4.405, 7.91, 7.474], [1.364, 1.878, 7.628], [7.057, 8.003, 7.547], [2.812, 7.01, 7.574], [5.802, 4.858, 7.652], [4.177, 4.003, 7.65], [4.304, 0.079, 7.639], [1.564, 3.857, 7.718], [4.475, 11.858, 7.726], [2.817, 9.986, 8.92], [5.552, 7.777, 8.918], [5.976, 9.689, 9.08], [2.981, 4.178, 9.12], [2.734, 6.083, 9.152], [5.806, 5.93, 9.172], [5.97, 1.868, 9.207], [4.431, 10.745, 9.212], [4.332, 1.029, 9.221], [2.791, 2.128, 9.333], [7.501, 9.647, 10.376], [4.414, 7.87, 10.498], [7.125, 11.686, 10.592], [1.299, 2.071, 10.695], [2.453, 7.201, 10.703], [4.033, 4.38, 10.758], [1.405, 3.97, 10.859], [5.707, 5.24, 10.93], [4.483, 10.79, 11.131], [4.756, 8.95, 12.073], [6.663, 9.78, 12.206], [5.986, 11.85, 12.266], [2.781, 4.598, 12.374], [0.519, 1.093, 12.894], [6.504, 6.661, 12.82], [4.18, 2.335, 13.038], [3.379, 9.014, 13.56], [3.712, 5.624, 14.004], [1.518, 4.04, 14.045], [5.784, 10.945, 14.092], [7.113, 9.295, 14.286], [5.264, 4.187, 14.717], [4.625, 7.354, 14.95], [4.053, 10.464, 15.042], [2.248, 2.317, 15.05], [1.91, 5.854, 15.177], [5.284, 1.127, 15.336], [3.471, 0.829, 16.345], [2.429, 8.14, 17.223], [1.584, 0.237, 17.425], [5.874, 6.021, 17.464], [5.274, 9.023, 17.391], [6.592, 3.153, 17.527], [7.427, 11.128, 17.536], [3.788, 2.368, 17.855], [3.029, 5.23, 17.83], [4.24, 7.22, 19.901], [4.982, 4.28, 20.034], [3.592, 10.147, 19.843], [5.724, 1.22, 19.915], [7.21, 6.409, 20.239], [2.098, 3.459, 20.296], [6.552, 9.353, 20.052], [2.854, 0.434, 20.225], [2.615, 8.396, 22.348], [3.362, 5.44, 22.674], [7.805, 11.287, 22.349], [4.067, 2.419, 22.424], [5.562, 7.584, 22.562], [6.278, 4.478, 22.788], [4.93, 10.498, 22.563], [1.171, 1.522, 22.831]]}, "structure_relaxed_in_r2scan": {"lattice_angstrom": [[5.808, 0.0, 0.0], [2.884, 11.902, 0.0], [3.987, 4.229, 40.095]], "species": ["Hf", "Hf", "Hf", "Hf", "Hf", "Hf", "Hf", "Hf", "O", "Hf", "Hf", "Hf", "Hf", "O", "O", "Hf", "Hf", "Hf", "O", "O", "O", "O", "O", "Hf", "Ga", "Ga", "O", "Ga", "O", "O", "O", "Ga", "O", "Ga", "O", "Ga", "O", "O", "Ga", "O", "O", "Ga", "O", "Ga", "O", "Ga", "Ga", "Ga", "Ga", "Ga", "O", "O", "O", "O", "O", "O", "Ga", "Ga", "Ga", "Ga", "O", "O", "O", "O", "O", "O", "Ga", "Ga", "Ga", "Ga", "O", "O", "O", "O", "O", "O", "Ga", "Ga", "Ga", "Ga", "O", "O", "O", "O", "O", "O", "Ga", "Ga", "Ga", "Ga", "O", "O", "O", "O", "O", "O", "Ga", "Ga", "Ga", "Ga", "O", "O", "O", "O", "O", "O", "Ga", "Ga", "Ga", "Ga", "O", "O", "O", "O", "O", "O", "Ga", "Ga", "Ga", "Ga", "O", "O", "O", "O", "O", "O", "Ga", "Ga", "Ga", "Ga", "O", "O", "O", "O", "O", "O", "Ga", "O", "Ga", "O", "Ga", "Ga", "O", "O", "O", "O", "O", "Ga", "O", "Ga", "O", "O", "O", "Ga", "Ga", "O", "Ga", "O", "O", "Ga", "Ga", "O", "O", "Ga", "O", "Hf", "O", "Hf", "Hf", "Ga", "Ga", "Ga", "O", "O", "O", "O", "Hf", "Hf", "Hf", "Hf", "Hf", "Hf", "Hf", "O", "Hf", "Hf", "Hf", "Hf", "Hf", "Hf", "Hf", "Hf", "Hf", "Hf", "Hf", "Hf", "Hf", "Hf", "Hf", "Hf", "Hf", "Hf", "Hf", "Hf", "Hf", "Hf", "Hf", "Hf"], "cartesian_positions_angstrom": [[2.593, 8.106, -15.455], [3.515, 2.157, -15.476], [2.966, 5.157, -15.159], [7.42, 11.125, -15.145], [5.852, 3.668, -15.053], [4.633, 10.002, -14.864], [5.831, 6.722, -14.848], [1.11, 0.936, -14.615], [1.246, 5.004, -13.935], [6.742, 8.819, -12.904], [4.863, 1.992, -12.721], [3.781, 7.87, -12.554], [1.971, 3.355, -12.699], [4.805, 9.777, -12.603], [5.75, 6.937, -12.509], [4.946, 4.948, -12.373], [5.831, 11.649, -12.423], [2.976, 10.982, -12.332], [3.234, 5.961, -11.908], [3.83, 3.408, -11.548], [6.678, 4.556, -11.351], [4.536, 0.514, -11.115], [4.455, 11.722, -10.697], [1.578, 6.312, -10.716], [1.336, 1.783, -10.604], [8.026, 8.958, -10.513], [2.834, 2.094, -9.166], [4.392, 1.014, -9.284], [5.929, 5.971, -9.207], [2.841, 5.755, -9.178], [5.986, 1.909, -9.094], [4.356, 10.844, -9.065], [2.719, 10.053, -9.039], [5.667, 7.986, -9.15], [5.865, 9.892, -8.893], [3.044, 3.938, -8.875], [4.289, 0.102, -7.672], [4.485, 7.827, -7.621], [5.849, 4.965, -7.696], [4.375, 11.908, -7.556], [1.577, 3.851, -7.586], [2.872, 6.984, -7.689], [4.294, 3.976, -7.528], [7.272, 10.047, -7.582], [7.13, 8.005, -7.551], [1.287, 1.882, -7.518], [4.329, 10.817, -6.069], [4.322, 1.065, -6.103], [2.99, 4.079, -6.02], [5.716, 7.82, -6.091], [2.7, 9.99, -6.08], [5.922, 1.963, -6.03], [5.908, 9.836, -6.042], [2.749, 2.078, -6.077], [2.855, 5.989, -6.106], [5.862, 5.888, -6.092], [5.802, 4.873, -4.557], [2.89, 7.029, -4.557], [7.328, 10.013, -4.557], [1.364, 1.888, -4.557], [4.192, 3.996, -4.557], [4.5, 7.906, -4.557], [1.58, 3.888, -4.557], [7.111, 8.013, -4.557], [4.309, 0.045, -4.557], [4.382, 11.857, -4.557], [4.339, 10.824, -3.038], [4.352, 1.078, -3.038], [2.982, 4.062, -3.038], [5.709, 7.839, -3.038], [2.729, 9.947, -3.038], [5.962, 1.955, -3.038], [5.926, 9.839, -3.038], [2.766, 2.062, -3.038], [2.847, 5.996, -3.038], [5.844, 5.906, -3.038], [5.802, 4.873, -1.519], [2.89, 7.029, -1.519], [7.328, 10.013, -1.519], [1.364, 1.888, -1.519], [4.192, 3.996, -1.519], [4.5, 7.906, -1.519], [1.58, 3.888, -1.519], [7.111, 8.013, -1.519], [4.309, 0.045, -1.519], [4.382, 11.857, -1.519], [4.339, 10.824, 0.0], [4.352, 1.078, 0.0], [2.982, 4.062, 0.0], [5.709, 7.839, 0.0], [2.729, 9.947, 0.0], [5.962, 1.955, 0.0], [5.926, 9.839, 0.0], [2.766, 2.062, 0.0], [2.847, 5.996, 0.0], [5.844, 5.906, 0.0], [5.802, 4.873, 1.519], [2.89, 7.029, 1.519], [7.328, 10.013, 1.519], [1.364, 1.888, 1.519], [4.192, 3.996, 1.519], [4.5, 7.906, 1.519], [1.58, 3.888, 1.519], [7.111, 8.013, 1.519], [4.309, 0.045, 1.519], [4.382, 11.857, 1.519], [4.339, 10.824, 3.038], [4.352, 1.078, 3.038], [2.982, 4.062, 3.038], [5.709, 7.839, 3.038], [2.729, 9.947, 3.038], [5.962, 1.955, 3.038], [5.926, 9.839, 3.038], [2.766, 2.062, 3.038], [2.847, 5.996, 3.038], [5.844, 5.906, 3.038], [5.802, 4.873, 4.557], [2.89, 7.029, 4.557], [7.328, 10.013, 4.557], [1.364, 1.888, 4.557], [4.192, 3.996, 4.557], [4.5, 7.906, 4.557], [1.58, 3.888, 4.557], [7.111, 8.013, 4.557], [4.309, 0.045, 4.557], [4.382, 11.857, 4.557], [4.355, 10.873, 6.128], [4.365, 1.076, 6.089], [2.992, 4.058, 6.092], [5.711, 7.814, 6.029], [2.755, 9.98, 6.032], [5.992, 1.927, 6.104], [5.926, 9.864, 6.053], [2.781, 2.07, 6.108], [2.822, 5.967, 6.056], [5.833, 5.873, 6.104], [7.334, 10.026, 7.491], [4.423, 7.884, 7.469], [1.39, 1.885, 7.63], [7.068, 7.993, 7.497], [2.82, 7.003, 7.576], [5.808, 4.871, 7.669], [4.172, 4.039, 7.654], [4.316, 0.054, 7.609], [1.579, 3.879, 7.657], [4.471, 11.855, 7.719], [2.843, 9.953, 8.891], [5.551, 7.778, 8.939], [5.967, 9.692, 9.018], [2.982, 4.182, 9.173], [2.744, 6.089, 9.141], [5.828, 5.946, 9.172], [5.968, 1.888, 9.145], [4.435, 10.748, 9.236], [4.355, 1.008, 9.207], [2.805, 2.095, 9.22], [7.489, 9.632, 10.338], [4.393, 7.902, 10.495], [7.132, 11.637, 10.526], [1.346, 2.048, 10.634], [2.428, 7.197, 10.69], [4.095, 4.398, 10.76], [1.515, 3.96, 10.701], [5.779, 5.216, 10.959], [4.537, 10.743, 11.13], [4.887, 8.904, 12.087], [6.796, 9.747, 12.198], [6.054, 11.832, 12.27], [2.808, 4.486, 12.385], [0.63, 1.104, 12.791], [6.652, 6.626, 12.783], [4.262, 2.248, 12.959], [3.509, 8.894, 13.536], [3.818, 5.503, 13.922], [1.638, 3.884, 14.084], [5.881, 10.861, 14.076], [7.25, 9.231, 14.288], [5.37, 4.09, 14.664], [4.666, 7.269, 14.87], [4.194, 10.353, 15.077], [2.379, 2.129, 14.962], [2.024, 5.735, 15.16], [5.374, 0.948, 15.214], [3.607, 0.717, 16.278], [2.619, 8.074, 17.194], [1.759, 0.214, 17.389], [5.986, 5.942, 17.406], [5.462, 8.926, 17.361], [6.759, 3.093, 17.472], [7.56, 11.062, 17.521], [3.934, 2.322, 17.727], [3.176, 5.166, 17.841], [4.409, 7.199, 19.752], [5.214, 4.229, 19.937], [3.801, 10.105, 19.742], [5.928, 1.2, 19.837], [7.425, 6.328, 20.271], [2.34, 3.323, 20.242], [6.757, 9.246, 20.078], [3.064, 0.335, 20.184], [2.839, 8.39, 22.302], [3.621, 5.341, 22.505], [8.093, 11.281, 22.226], [4.342, 2.331, 22.318], [5.754, 7.454, 22.465], [6.547, 4.357, 22.716], [5.225, 10.405, 22.531], [1.482, 1.424, 22.734]]}}, {"contact_face": "(0001)", "contact_strains_percent": [6.3, 4.8], "area_angstrom2": 69.1, "formula": "Ga59Hf42O94", "electron_barrier_eV": 0.3, "hole_barrier_eV": 3.89, "interface_energy_J_per_m2": -3.31, "rough_electron_barriers_at_the_semiconductors_upper_and_lower_faces_from_the_field_in_its_middle_eV": [0.1, 0.49], "k_mesh": [6, 2, 1], "largest_force_eV_per_angstrom": 0.117, "relaxation_settled": true, "thickest_mixed_layer_angstrom": 4.4, "contact_atoms": 42, "contact_atoms_over_3.6_angstrom_from_the_semiconductors": 18, "structure_from_the_learned_potential": {"lattice_angstrom": [[5.808, 0.0, 0.0], [2.884, 11.902, 0.0], [1.65, 2.957, 37.627]], "species": ["O", "Hf", "Hf", "Hf", "Hf", "Hf", "Hf", "Hf", "O", "Hf", "O", "Hf", "O", "Hf", "Hf", "Hf", "Hf", "O", "O", "Hf", "Ga", "Ga", "O", "O", "Ga", "Ga", "Ga", "O", "O", "O", "O", "O", "O", "Ga", "Ga", "O", "O", "O", "Ga", "O", "Ga", "Ga", "O", "O", "Ga", "Ga", "Ga", "Ga", "Ga", "O", "O", "O", "O", "O", "O", "Ga", "Ga", "Ga", "Ga", "O", "O", "O", "O", "O", "O", "Ga", "Ga", "Ga", "Ga", "O", "O", "O", "O", "O", "O", "Ga", "Ga", "Ga", "Ga", "O", "O", "O", "O", "O", "O", "Ga", "Ga", "Ga", "Ga", "O", "O", "O", "O", "O", "O", "Ga", "Ga", "Ga", "Ga", "O", "O", "O", "O", "O", "O", "Ga", "Ga", "Ga", "Ga", "O", "O", "O", "O", "O", "O", "Ga", "Ga", "Ga", "Ga", "O", "O", "O", "O", "O", "O", "Ga", "Ga", "Ga", "Ga", "O", "O", "O", "O", "O", "O", "Ga", "Ga", "O", "Ga", "Ga", "O", "O", "O", "O", "O", "Ga", "O", "O", "Ga", "O", "O", "O", "Ga", "O", "Ga", "Ga", "Ga", "Ga", "Ga", "O", "O", "O", "Hf", "Hf", "Hf", "Hf", "Hf", "Hf", "Hf", "O", "O", "O", "O", "O", "Hf", "Hf", "Hf", "Hf", "Hf", "Hf", "Hf", "Hf", "Hf", "Hf", "Hf", "Hf", "Hf", "Hf", "Hf", "Hf", "Hf", "Hf", "Hf", "Hf", "Hf"], "cartesian_positions_angstrom": [[7.388, 10.014, -15.36], [3.404, 6.896, -15.338], [3.617, 10.077, -15.192], [6.823, 4.972, -15.157], [6.247, 8.241, -15.187], [3.523, 2.938, -15.067], [0.616, 1.594, -14.975], [6.416, 11.748, -14.836], [5.234, 9.938, -13.88], [4.668, 5.202, -13.099], [3.639, 3.357, -12.886], [7.438, 6.91, -12.832], [6.58, 11.636, -12.551], [1.616, 3.335, -12.529], [4.447, 11.843, -12.441], [4.628, 1.604, -12.422], [4.656, 8.521, -12.364], [3.293, 10.11, -12.114], [6.717, 8.626, -11.913], [7.422, 10.348, -10.902], [3.524, 6.197, -10.861], [6.09, 5.267, -10.843], [1.766, 3.908, -10.534], [4.441, 7.909, -10.459], [1.395, 1.623, -10.356], [4.48, 11.052, -9.4], [4.409, 0.973, -9.349], [6.014, 9.81, -9.334], [2.799, 10.113, -9.294], [3.011, 5.88, -9.103], [5.992, 6.0, -9.108], [2.825, 2.076, -9.021], [5.959, 2.004, -8.995], [5.622, 7.908, -8.978], [2.805, 3.995, -8.892], [7.17, 8.093, -7.737], [4.418, 11.799, -7.67], [4.336, 0.051, -7.67], [2.882, 7.024, -7.65], [4.182, 3.985, -7.565], [5.758, 4.9, -7.619], [7.427, 10.066, -7.622], [4.471, 7.948, -7.531], [1.515, 3.891, -7.507], [1.348, 1.814, -7.493], [4.372, 10.821, -6.1], [4.335, 1.047, -6.109], [2.969, 4.076, -6.012], [5.705, 7.856, -6.016], [2.758, 9.938, -6.099], [5.938, 1.936, -6.051], [5.959, 9.826, -6.127], [2.758, 2.053, -6.083], [2.825, 6.019, -6.109], [5.839, 5.93, -6.094], [5.802, 4.873, -4.557], [2.89, 7.029, -4.557], [7.328, 10.013, -4.557], [1.364, 1.888, -4.557], [4.192, 3.996, -4.557], [4.5, 7.906, -4.557], [1.58, 3.888, -4.557], [7.111, 8.013, -4.557], [4.309, 0.045, -4.557], [4.382, 11.857, -4.557], [4.339, 10.824, -3.038], [4.352, 1.078, -3.038], [2.982, 4.062, -3.038], [5.709, 7.839, -3.038], [2.729, 9.947, -3.038], [5.962, 1.955, -3.038], [5.926, 9.839, -3.038], [2.766, 2.062, -3.038], [2.847, 5.996, -3.038], [5.844, 5.906, -3.038], [5.802, 4.873, -1.519], [2.89, 7.029, -1.519], [7.328, 10.013, -1.519], [1.364, 1.888, -1.519], [4.192, 3.996, -1.519], [4.5, 7.906, -1.519], [1.58, 3.888, -1.519], [7.111, 8.013, -1.519], [4.309, 0.045, -1.519], [4.382, 11.857, -1.519], [4.339, 10.824, 0.0], [4.352, 1.078, 0.0], [2.982, 4.062, 0.0], [5.709, 7.839, 0.0], [2.729, 9.947, 0.0], [5.962, 1.955, 0.0], [5.926, 9.839, 0.0], [2.766, 2.062, 0.0], [2.847, 5.996, 0.0], [5.844, 5.906, 0.0], [5.802, 4.873, 1.519], [2.89, 7.029, 1.519], [7.328, 10.013, 1.519], [1.364, 1.888, 1.519], [4.192, 3.996, 1.519], [4.5, 7.906, 1.519], [1.58, 3.888, 1.519], [7.111, 8.013, 1.519], [4.309, 0.045, 1.519], [4.382, 11.857, 1.519], [4.339, 10.824, 3.038], [4.352, 1.078, 3.038], [2.982, 4.062, 3.038], [5.709, 7.839, 3.038], [2.729, 9.947, 3.038], [5.962, 1.955, 3.038], [5.926, 9.839, 3.038], [2.766, 2.062, 3.038], [2.847, 5.996, 3.038], [5.844, 5.906, 3.038], [5.802, 4.873, 4.557], [2.89, 7.029, 4.557], [7.328, 10.013, 4.557], [1.364, 1.888, 4.557], [4.192, 3.996, 4.557], [4.5, 7.906, 4.557], [1.58, 3.888, 4.557], [7.111, 8.013, 4.557], [4.309, 0.045, 4.557], [4.382, 11.857, 4.557], [4.338, 10.851, 6.098], [4.358, 1.057, 6.104], [2.963, 4.062, 6.026], [5.728, 7.824, 6.019], [2.729, 9.976, 6.094], [5.969, 1.926, 6.091], [5.918, 9.872, 6.101], [2.765, 2.023, 6.09], [2.85, 6.006, 6.083], [5.847, 5.878, 6.13], [7.308, 10.097, 7.548], [1.404, 1.819, 7.554], [7.102, 8.085, 7.515], [2.872, 7.087, 7.562], [5.777, 4.767, 7.605], [1.574, 3.831, 7.589], [4.138, 3.954, 7.572], [4.509, 7.908, 7.601], [4.34, 11.799, 7.716], [4.31, 0.099, 7.728], [5.755, 7.93, 8.978], [5.936, 1.996, 9.036], [2.67, 6.067, 9.043], [2.93, 4.159, 9.032], [2.698, 9.903, 9.114], [2.69, 1.968, 9.138], [5.892, 9.908, 9.155], [4.333, 1.151, 9.279], [5.714, 5.505, 9.298], [4.276, 10.824, 9.29], [7.182, 6.415, 10.378], [1.237, 2.642, 10.412], [7.34, 9.494, 10.556], [4.88, 4.585, 10.775], [4.375, 0.796, 11.21], [4.281, 11.176, 11.198], [4.236, 7.855, 11.652], [2.156, 4.423, 12.322], [2.449, 0.805, 12.324], [5.282, 2.513, 12.517], [5.026, 9.568, 12.546], [8.153, 11.254, 12.702], [2.446, 7.714, 12.643], [5.122, 6.293, 12.841], [3.263, 2.704, 12.748], [6.264, 8.004, 13.13], [7.12, 5.709, 13.781], [1.052, 3.1, 13.887], [4.438, 4.617, 14.043], [5.933, 11.404, 15.011], [3.212, 2.794, 14.955], [0.397, 1.201, 14.97], [3.388, 9.419, 15.141], [3.152, 6.104, 15.113], [6.244, 8.284, 15.198], [6.117, 4.484, 15.406], [5.02, 2.536, 17.554], [2.116, 1.348, 17.49], [8.16, 11.31, 17.402], [5.118, 6.489, 17.573], [2.604, 4.506, 17.564], [5.289, 9.635, 17.729], [2.208, 7.739, 17.622], [3.324, 2.888, 20.156], [0.294, 1.025, 20.066], [6.182, 11.536, 19.928], [3.298, 6.196, 20.084], [6.172, 4.437, 19.909], [3.038, 9.647, 19.923], [6.187, 7.787, 20.265]]}, "structure_relaxed_in_r2scan": {"lattice_angstrom": [[5.808, 0.0, 0.0], [2.884, 11.902, 0.0], [1.701, 2.971, 37.537]], "species": ["O", "Hf", "Hf", "Hf", "Hf", "Hf", "Hf", "Hf", "O", "Hf", "O", "Hf", "O", "Hf", "Hf", "Hf", "Hf", "O", "O", "Hf", "Ga", "Ga", "O", "O", "Ga", "Ga", "Ga", "O", "O", "O", "O", "O", "O", "Ga", "Ga", "O", "O", "O", "Ga", "O", "Ga", "Ga", "O", "O", "Ga", "Ga", "Ga", "Ga", "Ga", "O", "O", "O", "O", "O", "O", "Ga", "Ga", "Ga", "Ga", "O", "O", "O", "O", "O", "O", "Ga", "Ga", "Ga", "Ga", "O", "O", "O", "O", "O", "O", "Ga", "Ga", "Ga", "Ga", "O", "O", "O", "O", "O", "O", "Ga", "Ga", "Ga", "Ga", "O", "O", "O", "O", "O", "O", "Ga", "Ga", "Ga", "Ga", "O", "O", "O", "O", "O", "O", "Ga", "Ga", "Ga", "Ga", "O", "O", "O", "O", "O", "O", "Ga", "Ga", "Ga", "Ga", "O", "O", "O", "O", "O", "O", "Ga", "Ga", "Ga", "Ga", "O", "O", "O", "O", "O", "O", "Ga", "Ga", "O", "Ga", "Ga", "O", "O", "O", "O", "O", "Ga", "O", "O", "Ga", "O", "O", "O", "Ga", "O", "Ga", "Ga", "Ga", "Ga", "Ga", "O", "O", "O", "Hf", "Hf", "Hf", "Hf", "Hf", "Hf", "Hf", "O", "O", "O", "O", "O", "Hf", "Hf", "Hf", "Hf", "Hf", "Hf", "Hf", "Hf", "Hf", "Hf", "Hf", "Hf", "Hf", "Hf", "Hf", "Hf", "Hf", "Hf", "Hf", "Hf", "Hf"], "cartesian_positions_angstrom": [[7.37, 10.049, -15.313], [3.316, 6.852, -15.364], [3.586, 10.071, -15.085], [6.727, 4.972, -15.202], [6.258, 8.281, -15.13], [3.519, 2.995, -15.024], [0.541, 1.607, -15.013], [6.48, 11.816, -14.816], [5.233, 9.848, -13.862], [4.587, 5.263, -13.063], [3.563, 3.404, -12.877], [7.388, 6.903, -12.794], [6.588, 11.675, -12.603], [1.55, 3.315, -12.541], [4.438, 11.89, -12.437], [4.504, 1.666, -12.367], [4.63, 8.559, -12.272], [3.222, 10.157, -12.176], [6.69, 8.601, -11.799], [7.384, 10.39, -10.953], [3.54, 6.271, -10.807], [6.013, 5.183, -10.841], [1.746, 3.908, -10.549], [4.349, 7.999, -10.362], [1.404, 1.644, -10.367], [4.486, 11.015, -9.443], [4.382, 0.951, -9.35], [6.03, 9.796, -9.214], [2.761, 10.148, -9.312], [2.939, 5.9, -9.088], [5.944, 6.015, -9.114], [2.807, 2.073, -8.987], [5.946, 1.98, -8.991], [5.606, 7.921, -8.957], [2.807, 4.002, -8.924], [7.146, 8.065, -7.654], [4.409, 11.803, -7.681], [4.33, 0.051, -7.653], [2.872, 7.015, -7.627], [4.178, 4.018, -7.57], [5.763, 4.92, -7.625], [7.414, 10.067, -7.666], [4.455, 7.938, -7.495], [1.517, 3.906, -7.503], [1.345, 1.816, -7.512], [4.362, 10.826, -6.125], [4.337, 1.043, -6.12], [2.971, 4.068, -6.039], [5.717, 7.866, -6.031], [2.736, 9.964, -6.098], [5.948, 1.924, -6.039], [5.948, 9.838, -6.075], [2.757, 2.053, -6.051], [2.828, 6.006, -6.081], [5.831, 5.928, -6.075], [5.802, 4.873, -4.557], [2.89, 7.029, -4.557], [7.328, 10.013, -4.557], [1.364, 1.888, -4.557], [4.192, 3.996, -4.557], [4.5, 7.906, -4.557], [1.58, 3.888, -4.557], [7.111, 8.013, -4.557], [4.309, 0.045, -4.557], [4.382, 11.857, -4.557], [4.339, 10.824, -3.038], [4.352, 1.078, -3.038], [2.982, 4.062, -3.038], [5.709, 7.839, -3.038], [2.729, 9.947, -3.038], [5.962, 1.955, -3.038], [5.926, 9.839, -3.038], [2.766, 2.062, -3.038], [2.847, 5.996, -3.038], [5.844, 5.906, -3.038], [5.802, 4.873, -1.519], [2.89, 7.029, -1.519], [7.328, 10.013, -1.519], [1.364, 1.888, -1.519], [4.192, 3.996, -1.519], [4.5, 7.906, -1.519], [1.58, 3.888, -1.519], [7.111, 8.013, -1.519], [4.309, 0.045, -1.519], [4.382, 11.857, -1.519], [4.339, 10.824, 0.0], [4.352, 1.078, 0.0], [2.982, 4.062, 0.0], [5.709, 7.839, 0.0], [2.729, 9.947, 0.0], [5.962, 1.955, 0.0], [5.926, 9.839, 0.0], [2.766, 2.062, 0.0], [2.847, 5.996, 0.0], [5.844, 5.906, 0.0], [5.802, 4.873, 1.519], [2.89, 7.029, 1.519], [7.328, 10.013, 1.519], [1.364, 1.888, 1.519], [4.192, 3.996, 1.519], [4.5, 7.906, 1.519], [1.58, 3.888, 1.519], [7.111, 8.013, 1.519], [4.309, 0.045, 1.519], [4.382, 11.857, 1.519], [4.339, 10.824, 3.038], [4.352, 1.078, 3.038], [2.982, 4.062, 3.038], [5.709, 7.839, 3.038], [2.729, 9.947, 3.038], [5.962, 1.955, 3.038], [5.926, 9.839, 3.038], [2.766, 2.062, 3.038], [2.847, 5.996, 3.038], [5.844, 5.906, 3.038], [5.802, 4.873, 4.557], [2.89, 7.029, 4.557], [7.328, 10.013, 4.557], [1.364, 1.888, 4.557], [4.192, 3.996, 4.557], [4.5, 7.906, 4.557], [1.58, 3.888, 4.557], [7.111, 8.013, 4.557], [4.309, 0.045, 4.557], [4.382, 11.857, 4.557], [4.336, 10.845, 6.11], [4.37, 1.056, 6.117], [2.97, 4.061, 6.073], [5.727, 7.836, 6.036], [2.717, 9.986, 6.08], [5.988, 1.911, 6.081], [5.927, 9.877, 6.067], [2.776, 2.029, 6.07], [2.848, 6.005, 6.064], [5.842, 5.889, 6.097], [7.302, 10.084, 7.571], [1.426, 1.815, 7.575], [7.104, 8.07, 7.502], [2.885, 7.088, 7.549], [5.789, 4.795, 7.598], [1.576, 3.854, 7.555], [4.151, 3.979, 7.594], [4.503, 7.947, 7.561], [4.359, 11.786, 7.704], [4.314, 0.084, 7.705], [5.737, 7.821, 8.979], [5.954, 1.915, 9.013], [2.749, 6.074, 9.023], [2.953, 4.13, 9.136], [2.714, 9.906, 9.099], [2.723, 1.969, 9.09], [5.905, 9.886, 9.151], [4.336, 1.129, 9.281], [5.744, 5.74, 9.185], [4.298, 10.823, 9.298], [7.36, 6.481, 10.411], [1.119, 2.734, 10.408], [7.358, 9.431, 10.523], [5.044, 4.667, 10.709], [4.328, 0.778, 11.191], [4.294, 11.226, 11.186], [4.237, 7.97, 11.658], [2.244, 4.524, 12.268], [2.429, 0.877, 12.279], [5.284, 2.621, 12.518], [5.034, 9.638, 12.562], [8.144, 11.328, 12.686], [2.454, 7.821, 12.693], [5.116, 6.355, 12.785], [3.248, 2.738, 12.695], [6.26, 8.064, 13.106], [7.147, 5.758, 13.718], [1.076, 3.121, 13.865], [4.364, 4.638, 13.944], [5.904, 11.431, 14.989], [3.227, 2.823, 14.907], [0.405, 1.268, 14.944], [3.376, 9.514, 15.201], [3.171, 6.157, 15.091], [6.155, 8.272, 15.184], [6.125, 4.549, 15.294], [5.098, 2.676, 17.561], [2.163, 1.247, 17.487], [8.07, 11.461, 17.383], [5.178, 6.458, 17.565], [2.538, 4.514, 17.529], [5.351, 9.586, 17.729], [2.172, 7.794, 17.63], [3.252, 2.839, 20.024], [0.315, 1.024, 20.025], [6.211, 11.515, 19.921], [3.359, 6.221, 20.022], [6.154, 4.528, 19.897], [3.017, 9.772, 19.818], [6.131, 7.784, 20.191]]}}], "notes_on_the_results": {"notes": ["in cells 1, 2 and 3 one or more of the contact's atoms have at least four O neighbours, as in their oxide, which the mixed layer's thickness can miss; the barrier is that of this reacted interface", "the relaxation of cell 1 stopped before it had settled, so those values aren't a fully relaxed interface's", "at electron barriers under 0.31 eV the Fermi level is inside r²SCAN's own conduction band, whose electrons may hold the barrier up", "in all of its cells the two crystals have mixed, so the interface isn't abrupt: the barrier there is that of the mixed layer found, and not of the contact's own crystal and face, and the interface energy includes the heat of that reaction, as far as this thin cell and short search let it go", "the search could add or remove atoms at the chemical potentials given, as if from a reservoir, and the interface energy includes what that gained; had the two crystals been their only source, with pure elements left over, the same cells would give −2.12 J/m², or less if those elements reacted in turn", "the valence edge is the highest level on the k-mesh, without spin–orbit coupling, so the gap and the hole barrier may be a little over this method's converged values"]}, "run_times": ["structure search with the learned potential PET-MAD, 3 runs (195 to 208 atoms): 808 to 896 s each on 16 vCPUs (AMD EPYC).", "r²SCAN relaxation, 3 runs (195 to 208 atoms): 1,035 to 2,414 s each on 16 vCPUs (Intel Xeon).", "r²SCAN single point (205 atoms): 5,930 s on 16 vCPUs (Intel Xeon).", "r²SCAN single point, 2 runs (195 to 208 atoms): 522 to 812 s each on 16 vCPUs (Intel Xeon)."]}